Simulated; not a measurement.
{"formula": "Ta2IrGa3", "space_group": "P6_3/mmc", "property": "Bader charges", "method": {"name": "r²SCAN, with Bader's analysis of the density", "program": "our DFT code", "known_error": "In our tests on over 100 crystals, our DFT code's and VASP's mean charges of an element differed by 0.01 e in the median, and by about 0.3 e at most, in perchlorates, where our DFT code's match a calculation with all the electrons."}, "notes": ["A Bader charge is not an oxidation state: in a salt it's usually smaller, and in an alloy it also counts how the atoms share the space.", "Our own script averages the atoms' charges, and gives any maximum of the density on a bond between two like atoms of a non-metal or metalloid to those atoms.", "Electrons between the atoms, as in an electride, count as an atom's unless the density has a maximum there.", "The values leave out spin–orbit coupling."], "values": {"mean_charges_e": {"Ta": 0.85, "Ir": -1.72, "Ga": 0.01}, "mean_basin_volumes_Å3": {"Ta": 16.0, "Ir": 20.6, "Ga": 12.8}}, "structure": {"cell": {"a": 5.106, "c": 8.06}, "sites": [["Ta", "4f", "1/3", "2/3", 0.0727], ["Ir", "2a", 0, 0, 0], ["Ga", "6h", 0.828, 0.656, 0.25]], "relaxed_in": "r²SCAN", "starting_structure": "a calculated one from the Alexandria database"}, "ground_state": {"method": "r²SCAN", "program": "our DFT code", "energy_above_hull_meV_per_atom": 35, "magnetic_order": "none"}, "run_times": {"this_property": ["Our DFT code, r²SCAN single point with Bader charges (12 atoms, 600 k-points): 50 s on 4 vCPUs (AMD EPYC)."]}}